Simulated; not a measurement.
{"formula": "NiRuIrPt", "space_group": "P4mm", "property": "magnetic ground state among collinear orders", "method": {"name": "r²SCAN", "program": "dft", "known_error": "On metals of V to Ni other than oxides and halides in our tests, it told rightly whether a magnet has a net moment or is an antiferromagnet in 82 of 96, made strong magnets' net moments 14% too large on average, and gave moments to 13 of 22 that have no magnetic order. Its competing phases and elements may have used any of our builds. Put on one zero, their energies agreed within 0.13 meV per atom in nine of ten, but about one magnetic run in fifty ended in another state."}, "notes": ["The moments are spins alone, and a site's is that within a sphere whose radius is about 0.4 of its atom's shortest bond.", "The values with spin–orbit coupling rest on a further run, with no atom moved and the spins started along c. All the others leave it out.", "Moments that are too large can reverse the polarisation's sign, as they do in iron.", "In our tests r²SCAN made most magnetic metals' net moments too large, a few by over half. A weak moment can be several times too large, and even a large one may not be real."], "caution": "Some of these results are doubtful; see the notes after them.", "structure": {"cell": {"a": 2.695, "c": 7.404}, "sites": [["Ni", "1a", 0, 0, 0], ["Ru", "1a", 0, 0, 0.4848], ["Ir", "1b", 0.5, 0.5, 0.2406], ["Pt", "1b", 0.5, 0.5, 0.7521]], "relaxed_in": "r²SCAN", "starting_structure": "a calculated one from the Alexandria database"}, "values": {"magnetic_order": "ferromagnetic", "kind_of_order_is_decided_in_this_method": false, "net_moment_μB_per_formula_unit": 0.66, "magnetisation_T": 0.14, "site_moments_μB": {"Ni": 0.66, "Ru": -0.13, "Ir": 0.13, "Pt": 0.04}, "spin_polarisation_at_fermi_level_percent": -30, "with_spin_orbit": {"sizes_of_spin_moments_μB": {"Ni": 0.62}, "net_spin_moment_μB_per_formula_unit": 0.64}, "without_it_on_the_same_k_points": {"sizes_of_spin_moments_μB": {"Ni": 0.65}, "net_spin_moment_μB_per_formula_unit": 0.64}, "list_of_orders": [{"order": "parallel spins", "energy_meV_per_magnetic_atom": 0}, {"order": "spins opposed in none of the Ni–Ni pairs at 2.70 Å and all at 7.40 Å", "energy_meV_per_magnetic_atom": 3.3}, {"order": "spins opposed in half of the Ni–Ni pairs at 2.70 Å and none at 7.40 Å", "energy_meV_per_magnetic_atom": 10.9}, {"order": "spins opposed in half of the Ni–Ni pairs at 2.70 Å and all at 7.40 Å (0.4 μB on Ni)", "energy_meV_per_magnetic_atom": 14.8}, {"order": "spins opposed in all of the Ni–Ni pairs at 2.70 Å and none at 7.40 Å (0.5 μB on Ni)", "energy_meV_per_magnetic_atom": 15.9}]}, "ground_state": {"method": "r²SCAN", "program": "dft", "energy_above_hull_meV_per_atom": 54}, "notes_on_the_results": {"notes": ["By their coarse meshes of k-points, the list's energies can be several meV off.", "The polarisation is averaged over about 0.1 eV, and is negative since it favours the minority spin.", "The magnetic order is undecided, since the lowest states are too close to rank with confidence. One of them has opposed spins and no net moment, and the values are for another.", "This is the lowest state found from 11 collinear starts. The list's distances and energies, per Ni, are from rougher runs with fewer k-points, on the structure relaxed from parallel spins. With the two compared states relaxed and with the full k-points, the best other state lies 0.4 meV per Ni higher. The list leaves out further states, from +15.5 up."]}}